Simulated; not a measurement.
{"formula": "ThZn3Ga", "space_group": "I4mm", "property": "optical response and colour of a metal", "method": {"name": "r²SCAN", "program": "dft", "known_error": "In our tests on 21 metals, its reflectance near 633 nm missed the measured one by 4 percentage points in the median, but by 19 to 28 in copper, TiN and AuAl₂, and in an earlier test by 38 in VN."}, "notes": ["The spectrum is that of independent particles, without local fields or spin–orbit coupling. The free electrons' damping isn't calculated, but taken as 0.1 eV. The transitions between bands are smeared by 0.1 eV, and their lifetimes, which would smooth peaks and dips, are left out.", "A reflectance is a flat surface's at normal incidence, and the colour is that of its mirror reflection in daylight. They and ε are means over polarisations. The film is free-standing and has that mean ε, and the sunlight is AM1.5G. The sphere is far smaller than the wavelength, and a value for a range is a mean over photon energy. The dip is the lowest clear local minimum from 390 to 750 nm, and its place is only rough.", "The lowest plasmon is taken as the first energy at which ε₁ rises through zero with an ε₂ under 2, or under 5 if that zero is sharp. The strongest peak of energy loss can lie far higher. Over 8 eV ε₁ often grazes zero, so the plasmon can be many eV wide, and another zero could have counted. Its energy hasn't been tested against measurement."], "values": {"unscreened_plasma_energy_of_free_electrons_eV": 4.64, "least_unscreened_plasma_energy_over_polarisations_eV": 4.47, "polarisation_of_plasmon_and_onset": "none, as they are those of the mean ε", "lowest_plasmon_eV": 13.91, "interband_onset_eV": null, "reflectance_percent": {"450 nm": 61, "550 nm": 55, "633 nm": 59, "650 nm": 58}, "permittivity_at_633_nm": {"ε1": -0.8, "ε2": 27}, "dip_in_reflectance": {"wavelength_nm": 550, "reflectance_percent": 55}, "interband_ε2": {"0.5 eV": 29, "0.75 eV": 26, "1 eV": 31, "1.25 eV": 32, "1.5 eV": 30, "2 eV": 26, "3 eV": 16, "5 eV": 12}, "plasmonic_quality_−ε1/ε2_at_633_nm": 0.03, "colour_CIELAB": {"L*": 80, "a*": 3, "b*": -3, "C*": 5}, "sunlight_absorbed_by_an_opaque_piece_percent": 41, "daylight_through_a_10_nm_film_percent": 19, "width_of_hyperbolic_range_eV": 0.0, "absorption_of_a_small_sphere_in_water_um2_per_um3": {"400 to 700 nm": 12, "700 to 1350 nm": 4.4}, "mean_interband_ε2_from_800_to_2500_nm": 29}, "structure": {"cell": {"a": 4.213, "c": 10.461}, "sites": [["Th", "2a", 0, 0, 0], ["Zn", "2a", 0, 0, 0.3797], ["Zn", "4b", 0, 0.5, 0.2512], ["Ga", "2a", 0, 0, 0.614]], "relaxed_in": "r²SCAN", "starting_structure": "a calculated one from the Alexandria database"}, "ground_state": {"method": "r²SCAN", "program": "dft", "energy_above_hull_meV_per_atom": 0, "magnetic_order": "none"}, "notes_on_the_results": {"notes": ["The free electrons' plasma energy is 4.64 eV (4.7 across c and 4.5 along c). The mean ε₁ first rises through zero at 0.82 eV, but with an ε₂ of 31 that is too damped to count as a plasmon. The lowest zero that is sharp, or has little loss, is the plasmon at 13.91 eV.", "Up to 8 eV, the mean ε₂ of the transitions between bands has local peaks of 32 at 1.2 eV and 13 at 5.2 eV. It is already over 1 at 0.3 eV, the lowest energy that is looked at, so no onset is given. A clear window, in which it stays under 1 just above the plasmon, is looked for only where the plasmon lies under 5 eV.", "At 633 nm, depending on the polarisation, it reflects 60% across c and 56% along c, a contrast of 4 points.", "The absorption of a small sphere of it in water has no strong, clear peak between 0.5 and 5 eV, but rises to 40 μm² per μm³ by 5 eV. The sphere's plasmon needs ε₁ near −3.5 and a small ε₂.", "From 4.32 eV to 5.09 eV, ε₁ is negative for one polarisation and positive for another, and that is the widest of several such stretches. But to count as hyperbolic it has to be larger in size than ε₂ in both, and no such range is 0.05 eV wide. Within that stretch it comes nearest at 4.48 eV, where ε is −1.5 + 11i across c and 1.1 + 9.1i along c."]}, "run_times": {"this_property": ["r²SCAN single point with independent-particle optics (5 atoms, 600 k-points, 71 bands, k·p interpolation between the k-points): 73 s on 4 vCPUs (Intel Xeon)."]}}